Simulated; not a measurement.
{"material": "amorphous Zn₀.₉Ta₀.₁O₁.₁₅ on 4H-SiC", "family": "amorphous insulators on GaN and silicon carbide", "design": {"channel": "4H-SiC", "host": "Zn", "guest": "Ta", "share": 0.1, "nitrogen": 0}, "what": "one cell of amorphous Zn₀.₉Ta₀.₁O₁.₁₅", "formula": "Ta6Zn55O70", "method": "Quenched from the melt with the learned potential PET-MAD, which also gave the vibrations, and relaxed with its cell in r²SCAN (our DFT code). The gap with vibrations is from one snapshot, so its difference from the gap at rest is noisy. A gap is at Γ. It passes over one filled level for every 20 anions, and up to as many empty ones that are spread over fewer than ten atoms. The optical permittivity is from r²SCAN in VASP.", "check_against_measurements": {"summary": "Barriers for holes were compared with 18 photoemission values from three groups, mostly of simple oxides on GaN. A change of insulator within one group's values was 0.63 eV off, against 1.03 eV for predicting no change, but among the metal oxides alone it was hardly better than predicting no change. Barriers for electrons failed the same check (1.6 eV off, no better than no change), and oxynitrides, the interface's own dipole and the other properties are unchecked.", "properties": {"barrier for holes": {"bar": "missed, with an error in a change of 0.63 eV, where 0.5 was allowed and predicting no change gives 1.03", "least_change_taken_as_resolved": "0.65 eV"}}, "failed": {"barrier for electrons": "an error in a change of 1.63 eV, against a bar of 0.50 and 1.60 for predicting no change"}}, "known_limit": "Against 12 measured cases on GaN and SiC, ten of this method's conduction edges were within about 0.8 eV, as often high as low. MgO's was about 3 eV too low, and that of an oxide of Al and Ti 1.5 eV too high. So a change in the barrier for electrons between insulators was no better than predicting none.", "caveats": ["By our own rule, a cell is partly crystallised if its cations' strongest Bragg peak is over half a perfect crystal's. Glassy ones have 0.15 to 0.4 of it, and some lie between.", "The hybrid's gaps of these glasses can miss those of real films by about 2 eV either way. Silica's is 9.9 eV against a measured 8.9 (Afanas'ev and Stesmans, 2000), and MgO's barriers on GaN are 2.3 eV for holes and 0.1 for electrons, against a measured 1.2 and 2.8 (Supardan and colleagues, 2019)."], "quench_ps": 15.9, "partly_crystallised": false, "density_g_cm3": 5.99, "optical_permittivity_zz": 4.235, "gap_ev": {"r2scan": 1.88, "hse06": 3.096, "dielectric_dependent_pbe0": 3.688, "dielectric_dependent_pbe0_with_vibrations": 3.558}, "cations": {"Ta": {"anions_around": 5.667, "median_bond_angstrom": 1.993}, "Zn": {"anions_around": 4.036, "median_bond_angstrom": 1.984}}, "largest_force_left_ev_angstrom": 0.057, "structure_from_learned_potential": {"lattice_angstrom": [[11.7, 0.0, 0.0], [0.0, 11.7, 0.0], [0.0, 0.0, 11.7]], "sites_fractional": [["O", 0.1871, 0.3551, 0.579], ["Zn", 0.126, 0.584, 0.2659], ["Zn", 0.0355, 0.8396, 0.6199], ["Zn", 0.7078, 0.7837, 0.9429], ["O", 0.28, 0.9605, 0.3282], ["O", 0.3005, 0.1581, 0.7232], ["O", 0.7941, 0.3681, 0.9185], ["O", 0.2484, 0.5198, 0.0602], ["Zn", 0.5874, 0.3286, 0.678], ["O", 0.9952, 0.5904, 0.1629], ["Zn", 0.2383, 0.8508, 0.214], ["O", 0.5819, 0.3434, 0.3717], ["O", 0.3763, 0.2685, 0.4408], ["Zn", 0.0295, 0.8178, 0.3717], ["O", 0.5123, 0.0024, 0.776], ["O", 0.1343, 0.9904, 0.1515], ["Zn", 0.5419, 0.706, 0.5527], ["Zn", 0.0232, 0.3282, 0.1908], ["Zn", 0.2311, 0.0004, 0.7226], ["O", 0.6357, 0.1988, 0.5921], ["O", 0.8225, 0.4766, 0.4628], ["O", 0.1515, 0.4086, 0.2614], ["Zn", 0.6996, 0.5792, 0.4333], ["O", 0.2202, 0.6027, 0.6597], ["O", 0.5461, 0.2725, 0.8364], ["Zn", 0.747, 0.9108, 0.2234], ["O", 0.0682, 0.0147, 0.6787], ["O", 0.4904, 0.6552, 0.168], ["Zn", 0.9521, 0.3314, 0.8917], ["Zn", 0.7992, 0.6765, 0.6998], ["Ta", 0.1556, 0.0886, 0.2944], ["Zn", 0.4438, 0.1451, 0.8205], ["O", 0.7079, 0.6655, 0.8328], ["Zn", 0.549, 0.7989, 0.1144], ["Zn", 0.1731, 0.4134, 0.4245], ["O", 0.0295, 0.1822, 0.2658], ["Zn", 0.8215, 0.4177, 0.0788], ["Zn", 0.4229, 0.6534, 0.3333], ["O", 0.241, 0.7837, 0.0659], ["Zn", 0.2816, 0.3933, 0.1627], ["O", 0.8987, 0.2799, 0.5569], ["O", 0.9289, 0.5704, 0.6638], ["Zn", 0.3305, 0.6498, 0.116], ["Zn", 0.2809, 0.2105, 0.565], ["Zn", 0.523, 0.6694, 0.8395], ["O", 0.1505, 0.8013, 0.4896], ["O", 0.0003, 0.3844, 0.0356], ["Zn", 0.8913, 0.0717, 0.3391], ["O", 0.2003, 0.1947, 0.9775], ["Zn", 0.7761, 0.1956, 0.1818], ["O", 0.1068, 0.6147, 0.8973], ["O", 0.8655, 0.0213, 0.5298], ["O", 0.241, 0.9373, 0.8847], ["Zn", 0.0759, 0.528, 0.032], ["O", 0.7118, 0.7092, 0.5522], ["Zn", 0.136, 0.0473, 0.9845], ["Zn", 0.3961, 0.1247, 0.3451], ["Zn", 0.0398, 0.0515, 0.5238], ["Zn", 0.0697, 0.6169, 0.7326], ["Zn", 0.6153, 0.1723, 0.4337], ["O", 0.4685, 0.6813, 0.6894], ["Zn", 0.831, 0.4253, 0.6228], ["O", 0.531, 0.8029, 0.9509], ["O", 0.0448, 0.2636, 0.7804], ["O", 0.0297, 0.9843, 0.3675], ["Zn", 0.3037, 0.874, 0.4683], ["O", 0.7678, 0.9273, 0.8978], ["O", 0.3143, 0.518, 0.4516], ["O", 0.3137, 0.7051, 0.8673], ["Zn", 0.2117, 0.2624, 0.8309], ["Zn", 0.454, 0.3854, 0.9193], ["O", 0.0197, 0.8248, 0.9782], ["O", 0.64, 0.3998, 0.1321], ["Zn", 0.7013, 0.2332, 0.8864], ["O", 0.2789, 0.1746, 0.2288], ["Ta", 0.5241, 0.3316, 0.2107], ["O", 0.1745, 0.1317, 0.4579], ["O", 0.4539, 0.4083, 0.6108], ["O", 0.8564, 0.0232, 0.169], ["O", 0.7451, 0.7889, 0.1081], ["O", 0.5421, 0.5257, 0.9307], ["O", 0.9446, 0.8018, 0.2311], ["O", 0.7009, 0.1514, 0.04], ["O", 0.2606, 0.6871, 0.2757], ["O", 0.697, 0.4464, 0.7028], ["Zn", 0.9349, 0.6014, 0.4914], ["O", 0.4542, 0.7911, 0.4303], ["Zn", 0.9652, 0.1087, 0.7772], ["O", 0.7725, 0.5757, 0.062], ["Zn", 0.9874, 0.9166, 0.1204], ["Zn", 0.2024, 0.6428, 0.4977], ["Zn", 0.2689, 0.5464, 0.8932], ["O", 0.7212, 0.8919, 0.3869], ["O", 0.4129, 0.4365, 0.2687], ["Ta", 0.4465, 0.4202, 0.4502], ["O", 0.0773, 0.5597, 0.4251], ["O", 0.575, 0.9347, 0.1981], ["O", 0.3338, 0.9032, 0.6307], ["O", 0.3077, 0.4029, 0.8267], ["O", 0.5375, 0.5667, 0.4339], ["Zn", 0.7916, 0.1579, 0.6083], ["Zn", 0.6014, 0.5592, 0.0834], ["Ta", 0.1701, 0.784, 0.9152], ["O", 0.7942, 0.1327, 0.7776], ["Zn", 0.0418, 0.3062, 0.6197], ["O", 0.9777, 0.0425, 0.9289], ["Ta", 0.8514, 0.6721, 0.1734], ["Zn", 0.3179, 0.7428, 0.698], ["Zn", 0.8245, 0.0461, 0.9984], ["O", 0.8562, 0.3375, 0.2187], ["O", 0.6585, 0.9264, 0.6198], ["O", 0.5249, 0.1705, 0.2293], ["Zn", 0.7012, 0.4989, 0.8578], ["Zn", 0.3326, 0.1701, 0.0666], ["Zn", 0.6815, 0.9963, 0.7739], ["O", 0.4156, 0.3221, 0.0759], ["Zn", 0.8253, 0.3327, 0.3852], ["O", 0.8752, 0.8373, 0.6944], ["Zn", 0.5476, 0.9114, 0.3634], ["Zn", 0.5633, 0.0688, 0.0967], ["Zn", 0.4266, 0.9235, 0.9049], ["O", 0.4987, 0.0451, 0.4507], ["Ta", 0.785, 0.8706, 0.5356], ["Zn", 0.4916, 0.9798, 0.6111], ["O", 0.4383, 0.0707, 0.9895], ["O", 0.9205, 0.7719, 0.4892], ["Zn", 0.9265, 0.8835, 0.8482], ["Zn", 0.3025, 0.4588, 0.6653], ["O", 0.7756, 0.6354, 0.3], ["O", 0.1108, 0.7886, 0.7572], ["O", 0.7632, 0.1753, 0.3512]]}, "structure_after_r2scan": {"lattice_angstrom": [[11.464, 0.008, -0.043], [0.008, 11.995, -0.074], [-0.043, -0.074, 11.696]], "sites_fractional": [["O", 0.1835, 0.3487, 0.5765], ["Zn", 0.1264, 0.5771, 0.268], ["Zn", 0.0409, 0.8376, 0.6226], ["Zn", 0.7039, 0.7881, 0.938], ["O", 0.2725, 0.9475, 0.3277], ["O", 0.3002, 0.1573, 0.7225], ["O", 0.7915, 0.3716, 0.9214], ["O", 0.2481, 0.5183, 0.0579], ["Zn", 0.5847, 0.3266, 0.6802], ["O", 0.9965, 0.5901, 0.1619], ["Zn", 0.2355, 0.8398, 0.2158], ["O", 0.5892, 0.3505, 0.373], ["O", 0.3809, 0.2737, 0.4431], ["Zn", 0.0311, 0.8178, 0.3717], ["O", 0.5124, 0.0081, 0.7761], ["O", 0.1352, 0.9877, 0.1479], ["Zn", 0.5386, 0.7154, 0.5548], ["Zn", 0.0256, 0.3186, 0.1895], ["Zn", 0.2368, 0.0003, 0.7239], ["O", 0.6313, 0.1978, 0.5943], ["O", 0.8174, 0.4811, 0.4597], ["O", 0.1514, 0.4045, 0.2613], ["Zn", 0.6982, 0.5889, 0.4316], ["O", 0.2177, 0.5918, 0.6616], ["O", 0.5435, 0.2742, 0.8386], ["Zn", 0.7461, 0.9096, 0.2206], ["O", 0.0706, 0.0097, 0.6804], ["O", 0.493, 0.6587, 0.1675], ["Zn", 0.9492, 0.3296, 0.892], ["Zn", 0.7948, 0.6836, 0.6999], ["Ta", 0.1604, 0.0786, 0.2936], ["Zn", 0.4439, 0.1468, 0.8241], ["O", 0.705, 0.6659, 0.8338], ["Zn", 0.5459, 0.801, 0.1144], ["Zn", 0.1687, 0.4109, 0.425], ["O", 0.0333, 0.1748, 0.2634], ["Zn", 0.8226, 0.4193, 0.0832], ["Zn", 0.4253, 0.6565, 0.3316], ["O", 0.2445, 0.7811, 0.0662], ["Zn", 0.2823, 0.3984, 0.1612], ["O", 0.8894, 0.2866, 0.5559], ["O", 0.9232, 0.5763, 0.6606], ["Zn", 0.3309, 0.6459, 0.113], ["Zn", 0.2836, 0.2097, 0.5641], ["Zn", 0.5102, 0.6698, 0.8435], ["O", 0.1526, 0.7924, 0.4906], ["O", 0.0031, 0.3816, 0.0363], ["Zn", 0.8962, 0.0747, 0.3327], ["O", 0.1993, 0.1894, 0.9762], ["Zn", 0.7759, 0.1958, 0.1834], ["O", 0.1014, 0.6164, 0.8979], ["O", 0.8654, 0.0224, 0.5379], ["O", 0.245, 0.9309, 0.8855], ["Zn", 0.0719, 0.5261, 0.0293], ["O", 0.7098, 0.7155, 0.5513], ["Zn", 0.1416, 0.0426, 0.9843], ["Zn", 0.4052, 0.1378, 0.3475], ["Zn", 0.044, 0.0467, 0.5249], ["Zn", 0.0661, 0.6158, 0.7332], ["Zn", 0.6205, 0.1695, 0.4355], ["O", 0.4632, 0.6922, 0.6901], ["Zn", 0.8261, 0.4343, 0.6192], ["O", 0.5272, 0.8057, 0.9511], ["O", 0.0412, 0.2607, 0.7796], ["O", 0.0284, 0.9812, 0.369], ["Zn", 0.3032, 0.8723, 0.4696], ["O", 0.7641, 0.9298, 0.8987], ["O", 0.31, 0.5128, 0.4523], ["O", 0.3169, 0.6936, 0.8728], ["Zn", 0.2107, 0.2587, 0.832], ["Zn", 0.4526, 0.3866, 0.9219], ["O", 0.0208, 0.823, 0.9707], ["O", 0.6406, 0.4068, 0.1317], ["Zn", 0.7016, 0.237, 0.8889], ["O", 0.2856, 0.1623, 0.2312], ["Ta", 0.5289, 0.3362, 0.213], ["O", 0.1817, 0.1228, 0.4578], ["O", 0.4548, 0.4128, 0.6123], ["O", 0.8556, 0.0195, 0.1669], ["O", 0.7461, 0.7882, 0.1052], ["O", 0.5363, 0.5276, 0.9308], ["O", 0.9538, 0.7996, 0.2256], ["O", 0.7033, 0.1543, 0.0397], ["O", 0.2612, 0.6799, 0.273], ["O", 0.6942, 0.4432, 0.707], ["Zn", 0.9306, 0.6066, 0.4886], ["O", 0.4558, 0.7932, 0.4264], ["Zn", 0.9685, 0.1069, 0.7778], ["O", 0.7752, 0.575, 0.062], ["Zn", 0.9876, 0.9138, 0.1156], ["Zn", 0.2002, 0.6364, 0.5016], ["Zn", 0.2642, 0.5412, 0.8901], ["O", 0.722, 0.8963, 0.3855], ["O", 0.4144, 0.4374, 0.2702], ["Ta", 0.4487, 0.4253, 0.4522], ["O", 0.0736, 0.5559, 0.425], ["O", 0.5722, 0.9373, 0.1957], ["O", 0.3362, 0.9063, 0.6285], ["O", 0.3026, 0.3985, 0.8278], ["O", 0.5338, 0.5707, 0.4357], ["Zn", 0.7923, 0.1614, 0.6113], ["Zn", 0.6017, 0.5621, 0.0824], ["Ta", 0.1749, 0.7804, 0.9158], ["O", 0.7948, 0.1345, 0.7802], ["Zn", 0.0358, 0.3056, 0.6203], ["O", 0.9796, 0.0381, 0.9271], ["Ta", 0.8528, 0.6743, 0.1716], ["Zn", 0.3068, 0.7416, 0.698], ["Zn", 0.825, 0.048, 0.9981], ["O", 0.8564, 0.3347, 0.22], ["O", 0.6575, 0.9258, 0.6203], ["O", 0.5355, 0.178, 0.2308], ["Zn", 0.7001, 0.5033, 0.8587], ["Zn", 0.3338, 0.1728, 0.0687], ["Zn", 0.6832, 0.0008, 0.7725], ["O", 0.415, 0.3214, 0.0788], ["Zn", 0.8188, 0.3367, 0.386], ["O", 0.8803, 0.8359, 0.6956], ["Zn", 0.5437, 0.9148, 0.361], ["Zn", 0.5644, 0.0715, 0.0995], ["Zn", 0.4307, 0.9292, 0.9043], ["O", 0.499, 0.0475, 0.4485], ["Ta", 0.7868, 0.8755, 0.5338], ["Zn", 0.4906, 0.9831, 0.6102], ["O", 0.4394, 0.0737, 0.9897], ["O", 0.9191, 0.7744, 0.4874], ["Zn", 0.924, 0.8878, 0.8476], ["Zn", 0.2978, 0.4509, 0.6664], ["O", 0.7788, 0.6437, 0.3011], ["O", 0.1326, 0.7817, 0.7491], ["O", 0.767, 0.1755, 0.3521]]}, "run_times": ["r²SCAN and HSE06 on the channel's crystal in our DFT code (8 atoms): 8 s on 16 vCPUs (Intel Xeon).", "melt, quench and vibrations of the glass with PET-MAD, 6 runs (131 atoms): 2,982 to 3,126 s each on 4 vCPUs (AMD EPYC).", "r²SCAN relaxation of the glass in our DFT code, 6 runs (131 atoms): 144 to 1,215 s each on 16 vCPUs (AMD EPYC, Intel Xeon).", "levels of the glass in our DFT code, once with HSE06 and twice with dielectric-dependent PBE0, 6 runs (131 atoms): 438 to 1,562 s each on 16 vCPUs (AMD EPYC, Intel Xeon).", "melt and quench of the insulator on the channel with PET-MAD, 10 runs (303 atoms): 1,312 to 2,355 s each on 16 vCPUs (AMD EPYC).", "r²SCAN relaxation of the stack in our DFT code, 10 runs (399 atoms): 223 to 503 s each on 16 vCPUs (AMD EPYC, Intel Xeon)."]}